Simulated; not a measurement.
{"formula": "TiRh5Ga4", "space_group": "P4/mmm", "property": "orbital make-up of the electronic states", "method": {"name": "r²SCAN, with Löwdin's projections of the states", "program": "our DFT code", "known_error": "In our tests on 61 crystals, our DFT code and VASP agreed within 0.05 eV on a centre and 1 point on a share nine times in ten, but another choice of orbitals often changes a share by 10 to 60% of itself, and typically moves a centre by 0.1 eV, or by 0.3 for an early metal's d and 0.7 for a metal's p."}, "notes": ["Our DFT code projects the states on free atoms' orbitals, made orthogonal by Löwdin's method, and our own script averages over energy, so counts and shares are approximate.", "A shell's centre is the mean energy of the middle 80% of its filled states, over all its element's atoms, and its marks are the means around their 10% and 90% points. Its count includes its share of the bonds, so a formally empty shell has one too.", "Energies are from the Fermi level, and states are counted down to −12 eV, or −17 for Ti 3d, Ga 4s and Ga 4p. A shell may have gaps between its marks, so its centre is a mean and needn't be a level. Weight in a distant band can pull a mark far out, and the centre too.", "Densities of states are of both spins, and are converged to about 5%, except beside narrow peaks and in dips. Those at the Fermi level are averaged over about 0.1 eV, so beside a steep edge they take in its tail.", "The rest of the states lies in shells that aren't named, such as most elements' outer s, or in no orbital, as between the atoms. Most metals' empty p shells aren't projected on, so their neighbours' counts and shares take in part of that weight."], "structure": {"cell": {"a": 2.951, "c": 15.825}, "sites": [["Ti", "1a", 0, 0, 0], ["Rh", "1d", 0.5, 0.5, 0.5], ["Rh", "2h", 0.5, 0.5, 0.1096], ["Rh", "2h", 0.5, 0.5, 0.3073], ["Ga", "2g", 0, 0, 0.2064], ["Ga", "2g", 0, 0, 0.4027]], "relaxed_in": "r²SCAN", "starting_structure": "a calculated one from the Alexandria database"}, "values": {"filled_shells": {"Ti 3d": {"electrons_per_atom": 2.7, "centre_eV": -2.5, "lower_mark_eV": -4.6, "upper_mark_eV": -0.3}, "Rh 4d": {"electrons_per_atom": 8.4, "centre_eV": -3.16, "lower_mark_eV": -5.4, "upper_mark_eV": -1.5}, "Ga 4s": {"electrons_per_atom": 1.0, "centre_eV": -8.18, "lower_mark_eV": -10.3, "upper_mark_eV": -4.5}, "Ga 4p": {"electrons_per_atom": 2.1, "centre_eV": -4.77, "lower_mark_eV": -8.7, "upper_mark_eV": -1.6}}, "states_at_the_fermi_level_per_eV_per_atom": 0.38, "mean_states_per_eV_per_atom_in_ranges_from_the_fermi_level": {"−1.5 to 0 eV": 0.35, "−0.3 to 0 eV": 0.34, "0 to 0.3 eV": 0.47, "0 to 1.5 eV": 0.62}, "shares_at_the_fermi_level_percent": {"Rh 4d": 47, "Ti 3d": 32, "Ga 4p": 11, "Ga 4s": 5, "the rest": 5}, "states_at_the_fermi_level_per_eV_per_atom_of_its_element": {"Ti 3d": 1.22, "Rh 4d": 0.35, "Ga 4s": 0.044, "Ga 4p": 0.1}}, "ground_state": {"method": "r²SCAN", "program": "our DFT code", "energy_above_hull_meV_per_atom": 55, "magnetic_order": "none"}, "notes_on_the_results": {"notes": ["Within 1.5 eV of the Fermi level the density of states, per eV and atom and averaged over about 0.1 eV, is highest (0.78) at the lower end of that range. Within 1.5 eV of the Fermi level it is lowest (0.27) at −0.90 eV."]}, "run_times": {"this_property": ["Our DFT code, r²SCAN single point with density of states (10 atoms, 432 k-points, 2,420-point k-mesh for the density of states): 23 s on 16 vCPUs (AMD EPYC)."]}}